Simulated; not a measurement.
{"formula": "La2RhAl3", "space_group": "P6_3/mmc", "property": "surface energy and work function", "of": {"face": "(1 0 -1 1)", "termination": "half a plane of Rh, with 2 Al at 0.41 Å beneath it as cut"}, "method": {"name": "r²SCAN on a slab", "program": "dft", "known_error": "In our r²SCAN tests, work functions were 0.2 eV too low on average and up to 0.7 (37 faces of 16 crystals), and five elements' mean surface energies within 21% of measurement; compounds' are untested."}, "notes": ["The surface stress is rough: in our test on one face of a metal, it went from 0.8 to 1.9 N/m with the mesh and the thickness.", "The cut leaves half of one plane on each side, and a face that ends in a whole plane can have very different values.", "The slab is bare and stoichiometric. A learned potential (PET-OMat) chose its cut and starting positions, from which r²SCAN relaxed it. A reconstruction may have been missed, and no other thickness was tried."], "caution": "Some of these results are doubtful; see the notes after them.", "structure": {"cell": {"a": 5.802, "c": 8.734}, "sites": [["La", "4f", "1/3", "2/3", 0.0584], ["Rh", "2a", 0, 0, 0], ["Al", "6h", 0.8444, 0.6888, 0.25]], "relaxed_in": "r²SCAN", "starting_structure": "a calculated one from the Alexandria database", "slab": {"atoms": 72, "thickness_A": 13.1, "surface_cell": {"a": 5.8, "b": 20.15, "gamma": 90.0}}}, "values": {"surface_energy_J_per_m2": 1.23, "work_function_eV": 3.3, "tensile_surface_stress_averaged_over_directions_N_per_m": 1.7, "outer_atoms_move_out_from_slab_middle_A": {"Rh": -0.51}}, "ground_state": {"method": "r²SCAN", "program": "dft", "energy_above_hull_meV_per_atom": 28, "magnetic_order": "none"}, "notes_on_the_results": {"notes": ["Relaxing moves La atoms by up to 1.2 Å, so the values are of a face that has rearranged, and may no longer end as it was cut.", "The cut breaks 23.9 La–Al (3.23 to 3.35 Å), 8.6 La–Rh (3.39 Å), 6.8 Al–Al (3.09 Å), 5.1 La–La (3.50 Å) and 5.1 Rh–Al (2.69 Å) bonds per nm², for the two new faces together.", "Another cut of this face gives 1.21 J/m², as the mean of its two sides.", "Another cut of this face gives 1.18 J/m², as the mean of its two sides."]}, "run_times": {"this_property": ["The learned potential PET-OMat, first guess at the structure, which DFT may not use (12 atoms): 8 s on 4 vCPUs (Intel Xeon).", "The learned potential PET-OMat, screening and relaxations of candidate slabs, 3 runs (at most 112 atoms): from 35 s (1 face) to 3.4 min (12 faces) on 16 vCPUs (AMD EPYC), summing to 5.2 min.", "r²SCAN relaxation in a fixed cell, 6 runs (cell with vacuum): from 18 s (24 atoms, 49 k-points, 5 steps) to 7.8 min (72 atoms, 16 k-points, 11 steps) on 16 vCPUs, summing to 14 min.", "r²SCAN single point, 12 runs: from 7 s (12 atoms, 800 k-points) to 2.3 min (72 atoms, 30 k-points, cell with vacuum) on 16 vCPUs, summing to 10 min.", "Together these used 7.9 vCPU-hours.", "These runs were for 6 cuts of its faces together."]}}